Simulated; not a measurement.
{"formula": "LiMg2Pt5", "space_group": "I4/mmm", "property": "electric field gradients and quadrupole couplings", "method": {"name": "r²SCAN", "program": "dft", "known_error": "These runs use's own PAW data, which differ from the ground state's."}, "notes": ["The gradients are for atoms at rest. Vzz is the tensor's principal value of largest size. A coupling is the size of eQVzz/h, for the isotope's tabulated quadrupole moment Q (Stone, IAEA, INDC(NDS)-0833, 2021). A site's number counts its element's sites in the structure's order.", "Spin–orbit coupling is left out, which can move the gradients at and beside Pt. In our tests it moved some heavy elements' by next to nothing, and Bi's in Bi₂Se₃ by over half."], "caution": "Some of these results are doubtful; see the notes after them.", "values": {"sites": {"Li": {"Vzz_1e21_V_per_m2": -0.13, "asymmetry": 0.0, "isotope": "7Li", "quadrupole_coupling_size_MHz": 0.124, "highest_NQR_line_MHz": 0.062}, "Mg": {"Vzz_1e21_V_per_m2": 1.23, "asymmetry": 0.19, "isotope": "25Mg", "quadrupole_coupling_size_MHz": 5.91, "highest_NQR_line_MHz": 1.76}, "Pt1": {"Vzz_1e21_V_per_m2": -8.94, "asymmetry": 0.0, "Vzz_axis": "along c"}, "Pt2": {"Vzz_1e21_V_per_m2": 17.7, "asymmetry": 0.68, "Vzz_axis": "at 29° to its shortest bond (to Li)"}}}, "structure": {"cell": {"a": 5.59, "c": 7.627}, "sites": [["Li", "2a", 0, 0, 0], ["Mg", "4c", 0, 0.5, 0], ["Pt", "2b", 0, 0, 0.5], ["Pt", "8f", 0.25, 0.25, 0.25]], "relaxed_in": "r²SCAN", "starting_structure": "a calculated one from the Alexandria database"}, "ground_state": {"method": "r²SCAN", "program": "dft", "energy_above_hull_meV_per_atom": 0, "magnetic_order": "none"}, "notes_on_the_results": {"notes": ["By Löwdin's projections in the DFT code, Pt1's d orbitals hold 9.07 electrons, and dxy + dx²−y² − (dxz + dyz)/2 − dz² is +0.12, with z along the axis of Vzz; Pt2's d orbitals hold 9.21 electrons, and dxy + dx²−y² − (dxz + dyz)/2 − dz² is −0.17, with z along the axis of Vzz. These counts move charge from anions to cations, so they compare only between sites with like neighbours, and to about 0.03 electron. A positive imbalance makes Vzz more positive, but uneven p orbitals, which aren't counted, often outweigh it.", "The gradient at Pt1 and Pt2 is what is left of large parts that cancel.", "At Li and Mg, a coarser mesh of k-points may change the gradient by up to a quarter, or by 0.04 × 10²¹ V/m² where it is small.", "We haven't compared a gradient at Pt1 and Pt2 with measurement, so the known error doesn't cover it."]}, "run_times": {"this_property": ["r²SCAN single point with electric field gradients (8 atoms, 15×15×15 k-mesh): 63 s on 4 vCPUs (Intel Xeon).", "r²SCAN single point with electric field gradients on a coarser k-mesh as a check (8 atoms, 1,536 k-points): 49 s on 4 vCPUs (Intel Xeon).", "r²SCAN single point (8 atoms, 9×9×9 k-mesh): 17 s on 4 vCPUs (Intel Xeon).", "Together these used 8.6 vCPU-minutes."]}}